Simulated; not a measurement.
{"formula": "Sr7Sn3N2", "space_group": "Cmmm", "property": "Mössbauer parameters", "of": {"nucleus": "119Sn"}, "method": {"name": "r²SCAN", "program": "dft", "known_error": "In our tests its isomer shifts missed 27 measured ones by 0.12 mm/s on average, and its splittings were typically a quarter off, and too large for tin(II)."}, "notes": ["The parameters are for atoms at rest. Velocities are for the γ ray of 23.87 keV. The splitting has the sign of eQVzz, for the excited level's tabulated quadrupole moment Q of −132 mb (Stone, IAEA, INDC(NDS)-0833, 2021). A site's number counts its element's sites in the structure's order.", "The isomer shift is against CaSnO₃ or SnO₂, from the density at the nucleus by a straight line that is fitted to the measured shifts of 27 sites. How well it ranks similar crystals hasn't been tested.", "Spin–orbit coupling is left out, which can move the gradients at and beside Sn. In our tests it moved some heavy elements' by next to nothing, and Bi's in Bi₂Se₃ by over half."], "values": {"sites": {"Sn1": {"isomer_shift_mm_per_s": 1.73, "quadrupole_splitting_mm_per_s": -0.25, "Vzz_1e21_V_per_m2": 2.99, "asymmetry": 0.34, "Vzz_axis": "along b"}, "Sn2": {"isomer_shift_mm_per_s": 2.09, "quadrupole_splitting_mm_per_s": 2.33, "Vzz_1e21_V_per_m2": -27.1, "asymmetry": 0.48, "Vzz_axis": "along c"}}, "mean_isomer_shift_mm_per_s": 1.97}, "structure": {"cell": {"a": 5.16, "b": 25.616, "c": 5.284}, "sites": [["Sr", "2a", 0, 0, 0], ["Sr", "4i", 0, 0.1991, 0], ["Sr", "4i", 0, 0.4024, 0], ["Sr", "4j", 0, 0.0964, 0.5], ["Sn", "2c", 0.5, 0, 0.5], ["Sn", "4j", 0, 0.2886, 0.5], ["N", "4i", 0, 0.1047, 0]], "relaxed_in": "r²SCAN", "starting_structure": "a calculated one from the Open Quantum Materials Database"}, "ground_state": {"method": "r²SCAN", "program": "dft", "energy_above_hull_meV_per_atom": 0, "magnetic_order": "none"}, "notes_on_the_results": {"notes": ["At Sn1, a coarser mesh of k-points changes the quadrupole splitting by 0.01 mm/s.", "By Löwdin's projections, Sn1's valence shell holds 1.28 s and 3.28 p electrons, of which the p orbital along the axis of Vzz holds 1.09 electrons, and the two across it 1.10 each on average; Sn2's valence shell holds 1.40 s and 2.88 p electrons, of which the p orbital along the axis of Vzz holds 1.21 electrons, and the two across it 0.84 each on average. These counts move charge from anions to cations, so they compare only between sites with like neighbours, and to about 0.03 electron. In our tests such counts followed large changes of a gradient, but not always those of about 10%. In a few test crystals an s electron was worth about +3.6 mm/s of shift, and a p electron −0.4."]}, "run_times": {"this_property": ["r²SCAN single point with electric field gradients (12 atoms, 560 k-points): 16 s on 16 vCPUs (AMD EPYC).", "r²SCAN single point with electric field gradients (12 atoms, 240 k-points): 33 s on 4 vCPUs (AMD EPYC).", "r²SCAN single point (12 atoms, 240 k-points): 72 s on 4 vCPUs (AMD EPYC).", "Together these used 11 vCPU-minutes."]}}